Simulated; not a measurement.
{"formula": "TaTeBr9", "space_group": "P2_1/m", "property": "orbital make-up of the electronic states", "method": {"name": "r²SCAN+rVV10, with Löwdin's projections of the states", "program": "our DFT code", "known_error": "In our tests on 61 crystals, our DFT code and VASP agreed within 0.05 eV on a centre and 1 point on a share nine times in ten, but another choice of orbitals often changes a share by 10 to 60% of itself, and typically moves a centre by 0.1 eV, or by 0.3 for an early metal's d and 0.7 for a metal's p."}, "notes": ["Our DFT code projects the states on free atoms' orbitals, made orthogonal by Löwdin's method, and our own script averages over energy, so counts and shares are approximate.", "A shell's centre is the mean energy of the middle 80% of its filled states, over all its element's atoms, and its marks are the means around their 10% and 90% points. Its count includes its share of the bonds, so a formally empty shell has one too.", "Energies are from the valence-band top, and states are counted down to −17 eV. A shell may have gaps between its marks, so its centre is a mean and needn't be a level. Weight in a distant band can pull a mark far out, and the centre too.", "The shares of the highest filled and the lowest empty state are means over any states that are degenerate with them. Those within 0.3 eV can differ, since a flatter band nearby can outweigh that state.", "The rest of the states lies in shells that aren't named, such as most elements' outer s, or in no orbital, as between the atoms. Most metals' empty p shells aren't projected on, so their neighbours' counts and shares take in part of that weight.", "These states are calculated without spin–orbit coupling, which would split Br 4p, Ta 5d and Te 5p.", "The remaining notes are on the crystal's structure and ground state.", "In a crystal of molecules, the gap in r²SCAN+rVV10 was typically 35 to 45% narrower than by G₀W₀ in our tests."], "values": {"filled_shells": {"Ta 5d": {"electrons_per_atom": 3.4, "centre_eV": null, "lower_mark_eV": null, "upper_mark_eV": -1.8}, "Te 5s": {"electrons_per_atom": 1.9, "centre_eV": -10.94, "lower_mark_eV": -15.4, "upper_mark_eV": -2.5}, "Te 5p": {"electrons_per_atom": 2.9, "centre_eV": null, "lower_mark_eV": null, "upper_mark_eV": -2.9}, "Br 4p": {"electrons_per_atom": 5.2, "centre_eV": -1.7, "lower_mark_eV": -3.9, "upper_mark_eV": -0.4}}, "shares_within_0.3_eV_of_the_valence_band_top_percent": {"Br 4p": 94, "Te 5s": 4, "Te 5p": 1}, "shares_within_0.3_eV_of_the_conduction_band_bottom_percent": {"Ta 5d": 63, "Br 4p": 28, "Te 5p": 6, "the rest": 3}, "shares_of_the_highest_filled_state_percent": {"Br 4p": 89, "Te 5s": 9, "Te 5p": 2, "Ta 5d": 1, "the rest": 1}, "shares_of_the_lowest_empty_state_percent": {"Ta 5d": 60, "Br 4p": 26, "Te 5p": 10, "the rest": 4}}, "structure": {"cell": {"a": 6.578, "b": 11.352, "c": 9.908, "beta": 103.42}, "sites": [["Ta", "2e", 0.1385, 0.25, 0.138], ["Te", "2e", 0.2603, 0.25, 0.5409], ["Br", "2e", 0.5026, 0.25, 0.3155], ["Br", "2e", 0.7797, 0.25, 0.0008], ["Br", "2e", 0.9627, 0.25, 0.6617], ["Br", "4f", 0.0347, 0.0947, 0.3066], ["Br", "4f", 0.2582, 0.0905, 0.0113], ["Br", "4f", 0.4655, 0.0833, 0.6766]], "relaxed_in": "r²SCAN+rVV10", "starting_structure": "a calculated one from the Materials Project"}, "ground_state": {"method": "r²SCAN+rVV10", "program": "our DFT code", "energy_above_hull_meV_per_atom": 5, "magnetic_order": "none"}, "notes_on_the_results": {"notes": ["Part of Ta 5d lies far down, among the s bands, which pull its lower mark down to −9.9 eV, and can pull its centre too, which comes out at −3.21 eV, so neither is given as a value.", "Part of Te 5p lies far down, among the s bands, which pull its lower mark down to −11.8 eV, and can pull its centre too, which comes out at −4.83 eV, so neither is given as a value."]}, "run_times": {"this_property": ["Our DFT code, r²SCAN+rVV10 single point with density of states (22 atoms, 36 k-points, 270-point k-mesh for the density of states): 66 s on 16 vCPUs (AMD EPYC)."]}}